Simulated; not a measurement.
{"formula": "GdN", "space_group": "Fm-3m", "property": "relaxed structure and ground state", "method": {"name": "r²SCAN", "program": "dft", "in_general": "The crystal is relaxed with density functional theory in a plane-wave PAW code, using r²SCAN, a meta-GGA functional, with spin. DFT starts from a learned potential's guess (PET-MAD or PET-OMat) where that lies near the starting structure, and from the starting structure too where the guess goes far. A few collinear magnetic orders are tried wherever a moment survives, and the relaxation keeps the starting symmetry unless such an order lowers it. All this is at 0 K, for perfectly ordered crystals, without zero-point energy, spin–orbit coupling, a Hubbard U or long-range dispersion forces."}, "values": {"volume_Å3_per_atom": 15.38, "density_g_per_cm3": 9.24, "formation_energy_eV_per_atom": -1.779, "cohesive_energy_eV_per_atom": 6.18, "band_gap_eV": 0.0, "magnetic_order": "ferromagnetic", "net_spin_moment_μB_per_formula_unit": 7.0, "largest_atomic_spin_moment_μB": 6.93}, "structure": {"cell": {"a": 4.974}, "sites": [["Gd", "4a", 0, 0, 0], ["N", "4b", 0.5, 0.5, 0.5]], "relaxed_in": "r²SCAN", "starting_structure": "a measured one from the Crystallography Open Database", "before_relaxation": {"space_group": "Fm-3m", "cell": {"a": 4.999}, "sites": [["Gd", "4a", 0, 0, 0], ["N", "4b", 0.5, 0.5, 0.5]]}}, "measured": ["Measured at an unlisted temperature: a = 4.999 Å (Wyckoff, Crystal Structures, volume 1, 1963; COD 9008638). The relaxed volume is 1.5% smaller."], "notes_on_the_results": {"notes": ["Relaxed GdN: space group Fm-3m, 2 atoms in the primitive cell, 15.38 Å³ per atom, 9.24 g/cm³", "Neighbours: Gd has 6 N at 2.49 Å and 12 Gd at 3.52 Å [GdN₆ octahedron]. N has 6 Gd at 2.49 Å.", "Formation energy: −1.779 eV per atom, from ferromagnetic hcp Gd (space group P6_3/mmc) and N₂ molecules.", "Magnetism: ferromagnetic, with a net moment of 7.00 μB per formula unit (μ₀M = 2.652 T). The pairs that N bridges at over 140° are Gd–N–Gd at 4.97 Å (180°). The moments within atomic spheres, whose radii are about 0.4 of each atom's shortest bond and so grow with it, are Gd 6.93, N −0.14 μB.", "This is the lowest state found from six collinear starts. On the structure relaxed from parallel spins, rougher runs with fewer k-points give the states these energies in meV per Gd, by the share of Gd–Gd pairs that are opposed: parallel, 0; 1/3 at 3.52 Å and 1/3 at 4.97 Å, +7.3; half at 3.52 Å and 2/3 at 4.97 Å, +10.7; half at 3.52 Å and all at 4.97 Å, +10.9. With each relaxed and with the full k-points, the best other state of short period lies 10.4 meV per Gd higher. An order that turns over less often, as with two layers up and two down, or unevenly, as with one spin in four, lies closer to parallel spins, at +6.8 meV per Gd with the full k-points, but isn't counted as the best other state. The gap depends on that small lead: on the k-points of the final runs in r²SCAN, the opposed order at +10.4 meV per Gd has a gap of about 0.4 eV, where this one has none. The list leaves out further states, from +11.4 up.", "Band gap (r²SCAN): none, as the valence and conduction bands overlap, by at least 0.47 eV. The density of states at the Fermi level, averaged over about 0.1 eV, is 0.03 per eV per atom. Its spin polarisation is 100%, in favour of the majority spin. It is a half-metal: the minority spin has a gap of 1.34 eV, with the Fermi level 0.92 eV above the gap's lower edge."]}, "run_times": {"this_calculation": ["r²SCAN single point, 7 runs (spin-polarised): from 4 s (2 atoms, 7×7×7 k-mesh) to 11 s (8 atoms, 432 k-points, light settings) on 4 vCPUs (AMD EPYC), summing to 55 s.", "r²SCAN single point (8 atoms, 2,048 k-points, spin-polarised): 24 s on 16 vCPUs (AMD EPYC).", "r²SCAN relaxation, 3 runs (2 atoms, spin-polarised): from 6 s (14×14×14 k-mesh, 5 steps) to 11 s (8,192 k-points, 4 steps) on 4 vCPUs (AMD EPYC), summing to 28 s.", "r²SCAN relaxation, 2 runs (spin-polarised, 5 steps): 9 s (4 atoms, 4,096 k-points) and 13 s (8 atoms, 2,048 k-points) on 16 vCPUs (AMD EPYC).", "r²SCAN single point with band energies, 5 runs (2 atoms, 8,192 k-points, spin-polarised): from 5 s (bands at 8 k-points) to 9 s (bands at 693 k-points) on 4 vCPUs (AMD EPYC), summing to 33 s.", "Together these used 20 vCPU-minutes."]}}